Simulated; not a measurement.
{"formula": "Ba3(BO3)P", "space_group": "P6_3/mmc", "property": "electronic permittivity and Born charges", "method": {"name": "HSE06 perturbation theory, with the ions held, on the structure from r²SCAN", "program": "dft", "known_error": "In our tests of HSE06 on 19 crystals without moments, the electronic permittivity was typically 2% from the measured one, and at worst 35% too low."}, "notes": ["The structure's stability wasn't tested in HSE06.", "The remaining notes are on the crystal's structure and ground state.", "The gap in r²SCAN is typically 20 to 30% too narrow, by our tests."], "caution": "Some of these results are doubtful; see the notes after them.", "structure": {"cell": {"a": 5.515, "c": 13.621}, "sites": [["Ba", "2b", 0, 0, 0.25], ["Ba", "4f", "1/3", "2/3", 0.599], ["B", "2c", "1/3", "2/3", 0.25], ["P", "2a", 0, 0, 0], ["O", "6h", 0.4786, 0.9572, 0.25]], "relaxed_in": "r²SCAN", "starting_structure": "a measured one from the Crystallography Open Database"}, "values": {"electronic_permittivity": null, "refractive_index": null, "principal_refractive_indices": null, "birefringence": null, "reflectance_below_the_gap": null, "electronic_polarisability_Å3_per_formula_unit": null, "electronic_permittivity_tensor": null, "born_charges_e": null}, "ground_state": {"method": "r²SCAN", "program": "dft", "energy_above_hull_meV_per_atom": 0, "magnetic_order": "none"}, "notes_on_the_results": {"notes": ["The numbers that follow are only as calculated, and are too unsure to count as results. The response to a field didn't converge with the k-points of our usual mesh, nor with those of a finer one.", "Electronic permittivity ε∞, with the ions held: 4.57 in the plane of a and b and 4.41 along c, with a mean of 4.52. Well below the gap and above the vibrations, the mean gives a refractive index of 2.126, and the birefringence is 0.038, with the lower index for a field along c.", "Born charges in e, as means over directions: Ba1 +2.62, Ba2 +2.49, B +2.36 (principal values +0.49, +3.30 and +3.30), P −3.01, O −2.32 (principal values −2.95, −2.22 and −1.79)."]}, "run_times": {"this_property": ["HSE06 single point (16 atoms, 32 k-points): 35 s on 16 vCPUs (AMD EPYC).", "HSE06 DFPT permittivity and Born charges with their ground state, 2 runs (16 atoms): 5.9 min (32 k-points) and 11 min (50 k-points) on 16 vCPUs (AMD EPYC).", "r²SCAN DFPT permittivity and Born charges with their ground state, 2 runs (16 atoms, 50 k-points): 95 s and 3.7 min (256-point k-mesh for the field's response in a reduced basis) on 16 vCPUs (Intel Xeon).", "Together these used 6.2 vCPU-hours."]}}